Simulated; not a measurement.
{"formula": "Sr2GaNbO6", "space_group": "I4/m", "property": "point defect", "of": {"defect": "N on O's site", "site": ["O", "4e", 0, 0, 0.2501]}, "method": {"name": "r²SCAN supercell at one k-point, searched from several starting structures in PBEsol, relaxed in VASP, given its energies by single points in our DFT code, corrected for its size, and set against HSE06's band edges", "program": "VASP 6.6.1 for the supercells' structures, with our DFT code for their energies, our DFT code for the band edges and the permittivity, and pydefect 0.10.1 for the correction", "known_error": "Twenty-four acceptors' levels were 0.26 eV from measured ones on average, and mostly too deep; formation energies were 0.5 eV off for Schottky and Frenkel pairs, nearly all in halides, and a like calculation of neutral oxygen vacancies was 0.8 eV off. All those tests but the oxygen vacancies' had VASP's energies for the supercells, and not our DFT code's. The cells weren't relaxed again in our DFT code, which would usually change the energies only slightly. A capture's relaxation and emission peak are more sensitive to that."}, "notes": ["Each charge's spin was chosen at a k-point that splits degenerate levels, and in PBEsol unless another came close there, so a higher one may be the true one. Only the nearest neighbours are listed, so longer bonds may be left out. In such a compound of Nb, HSE06's gap may be too wide as well as too narrow, and the levels' depths err with it. The edges' error also passes into the formation energies of charged states, and of those with a shallow or localised carrier.", "The remaining notes are on the crystal's structure and ground state.", "In a wide-gap oxide of Ti, V, Nb, Ta, Mo or W, the gap in r²SCAN is typically 0 to 15% below the measured edge of absorption, by our tests."], "structure": {"cell": {"a": 5.562, "c": 7.929}, "sites": [["Sr", "4d", 0, 0.5, 0.25], ["Ga", "2a", 0, 0, 0], ["Nb", "2b", 0, 0, 0.5], ["O", "4e", 0, 0, 0.2501], ["O", "8h", 0.2218, 0.2779, 0]], "relaxed_in": "r²SCAN", "starting_structure": "a calculated one from the Materials Cloud three-dimensional crystals database, as copied in the data set Massive Atomic Diversity"}, "values": {"host_band_gap_eV": 4.96, "stable_charges": null, "transition_levels": [{"charges": "+3/+2", "above_valence_band_eV": null, "below_conduction_band_eV": null}, {"charges": "+2/0", "above_valence_band_eV": null, "below_conduction_band_eV": null}, {"charges": "0/-1", "above_valence_band_eV": null, "below_conduction_band_eV": null}], "formation_energy_with_fermi_level_at_valence_band_top_eV": {"+3": null, "+2": null, "+1": null, "0": 2.58, "-1": 4.22}, "formation_energy_with_fermi_level_in_mid_gap_eV": 1.74, "growth_for_these_energies": {"favours_the_defect": "most", "chemical_potentials_from_elements_at_0_K_eV": {"N": -1.03, "O": -3.75}, "in_equilibrium_with": ["N₂ gas at 1000 K and 1 bar", "solid GaN from the Materials Project", "solid Sr₄Nb₂O₉ from the Materials Project"]}, "unpaired_electrons": {"+3": null, "+2": null, "0": 1, "-1": 0}, "capture_of_a_carrier": {"charge_before": 0, "captures": "electron", "zero_phonon_line_eV": 3.32, "relaxation_energy_eV": 1.31, "mean_phonon_energy_meV": 57, "huang_rhys_factor": null, "classical_barrier_to_nonradiative_capture_eV": null, "emission_peak_if_radiative_eV": 2.01, "emission_width_at_300_K_eV": 0.72}}, "ground_state": {"method": "r²SCAN", "program": "our DFT code", "energy_above_hull_meV_per_atom": 0, "magnetic_order": "none"}, "notes_on_the_results": {"notes": ["Charges from +3 to −1 were calculated, in a supercell of 60 atoms whose images lie 9.6 Å apart. There, at one mean-value k-point, away from Γ, VASP relaxed 21 defect structures with PBEsol, and then, with r²SCAN, the best at each charge that the defect held. A relaxation stops, often at its first step in the second functional, once it is predicted to gain under 4 meV more in the first or 8 meV in the second, and that gain is counted. One that runs out of steps may have up to 50 meV left. The size correction (after Kumagai and Oba) uses a static permittivity of 28 to 31 by axis. Of two sites it is on the one that is lowest at a charge of −1, by 0.08 eV in PBEsol. Its other charges were started only there, and on another site its levels may differ.", "Aligned by the mean electrostatic potential, HSE06's valence-band top lies 0.75 eV below r²SCAN's, and its conduction-band bottom 0.35 eV above r²SCAN's, whose gap is 3.86 eV with the supercell's settings. Unless it is said below, a deep level stays put while those edges move, so its depth changes by that edge's shift.", "The formation energies and levels are from single points in our DFT code with r²SCAN, at the same k-point, on the structures that VASP relaxed: the perfect cell's and the defect's at charges of +3, +2, +1, 0 and −1. The elements' energies are our DFT code's too, as the chemical potentials are. The structures, the spins, the orbitals that decide which states count and the relaxation that follows a capture are VASP's. So are r²SCAN's own gap and band edges above, and the energy by which the perfect crystal traps a carrier, which therefore compares only roughly with the energies here.", "At a charge of −1, it has 1 Nb at 1.87 Å, 1 Ga at 1.94 Å and 4 Sr at 2.78 Å, where O had 1 Ga at 1.98 Å, 1 Nb at 1.98 Å and 4 Sr at 2.78 Å. At a charge of 0, with one unpaired electron and 63% of the atoms' spin on one N, it has 1 Ga at 1.97 Å, 1 Nb at 2.04 Å and 4 Sr at 2.81 to 2.83 Å, where O had 1 Ga at 1.98 Å, 1 Nb at 1.98 Å and 4 Sr at 2.78 Å. At a charge of +2, with one unpaired electron and 61% of the atoms' spin on one N, it has 1 O at 1.37 Å, 1 Ga at 2.03 Å and 2 Sr at 2.78 to 2.82 Å, where O had 1 Ga at 1.98 Å, 1 Nb at 1.98 Å and 4 Sr at 2.78 Å (of which 2 Sr are now 3.00 to 3.07 Å away and 1 Nb is now 2.21 Å away), and one O atom has moved 1.7 Å towards the defect's site. At a charge of +3, with two unpaired electrons and 77% of the atoms' spin on one N and one O, it has 1 O at 1.28 Å, 1 Ga at 2.14 Å and 2 Sr at 2.78 to 2.83 Å, where O had 1 Ga at 1.98 Å, 1 Nb at 1.98 Å and 4 Sr at 2.78 Å (of which 2 Sr are now 3.05 to 3.11 Å away and 1 Nb is now 2.32 Å away), and one O atom has moved 1.8 Å towards the defect's site.", "At a charge of 0 the defect can capture an electron from the conduction-band bottom, which frees 3.32 eV. The atoms then move, by 2.5 amu^½ Å in mass-weighted distance, and give 1.31 eV to phonons, so the emission peaks at 2.01 eV. Of that relaxation, 0.40 eV is the correction for the cell's size, mostly for the ions' polarisation beyond it. The motion and its forces are only those within the cell. By the forces that set off that motion, the phonons' mean energy is 57 meV. That makes the band 0.64 eV wide at half its height in the cold, and 0.72 eV at 300 K. The classical barrier to capture and the Huang–Rhys factor are too sensitive to the small forces that were left on the initial structure to be given. Any error in HSE06's gap passes into these energies. Stiff modes rule the phonons' mean energy, so a Huang–Rhys factor made from it would be a lower bound. The electron is taken from its band's edge, though by this method it first traps itself in this crystal, by 0.55 eV, which would lower the zero-phonon line by as much. In our tests in GaN, this method's emission peaks were 0.15 to 0.9 eV too low.", "N₂ and O₂ are taken as no richer than at 1000 K and 1 bar, and all else is at 0 K. With the Fermi level near enough to the valence-band top, or less than 0.74 eV below the conduction-band bottom, its energy is below zero, so it would form until it had pushed the Fermi level back.", "With two or more holes, this defect may have a lower structure than the search found, since the atoms around it can then bond or move in more ways than were tried. So the values that this is likeliest to change aren't given, and the others are for the structures that were found."]}, "run_times": {"this_property": ["Our DFT code, r²SCAN single point, 7 runs: from 7 s (10 atoms, 4×4×4 k-mesh) to 62 s (60 atoms, 1 k-point, spin-polarised, charged cell) on 4 vCPUs, summing to 5.0 min.", "Our DFT code, HSE06 single point with band energies (10 atoms, 4×4×4 k-mesh, bands at 4 k-points): 27 s on 16 vCPUs (AMD EPYC).", "Our DFT code, r²SCAN single point with band energies (10 atoms, 6×6×6 k-mesh, bands at 4 k-points): 10 s on 4 vCPUs (AMD EPYC).", "Our DFT code, r²SCAN DFPT Γ-point phonons, permittivity and Born charges with their ground state (10 atoms, 4×4×4 k-mesh, further k-points of its own for the field's response): 14 s on 16 vCPUs (AMD EPYC).", "pydefect, finite-size charge corrections, 25 runs: 1 to 3 s each on 4 vCPUs (AMD EPYC), summing to 50 s.", "Its runs, timed or not, include those on the perfect crystal, and any on an element, but not those behind its hull of competing phases."]}}